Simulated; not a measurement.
{"formula": "RbTlZrTe3", "space_group": "P2_1/m", "property": "relaxed structure and formation energy", "method": {"name": "r²SCAN+rVV10", "program": "our DFT code"}, "notes": ["A learned potential took the relaxation's first steps, and DFT finished it. No distortion of lower symmetry was looked for, except any that an order of spins or orbitals brings, so the crystal may be unstable against one.", "The values with spin–orbit coupling rest on a further run, with no atom moved. All the others leave it out. In our tests on six compounds, our DFT code and VASP differed by 0.01 eV per atom on average in the coupling's effect on the formation energy.", "The hull is built from a list of measured and predicted phases of these elements, in the same method. Most of those were relaxed by a learned potential and then loosely by DFT, which in a few left the potential's cell as it was.", "In our tests the cohesive energies of 22 transition metals missed by 0.4 eV per atom on average, and a compound carries its elements' errors in proportion.", "Without spin–orbit coupling, which lowers free atoms of Tl, Pb, Bi and Po, the cohesive energy is too high.", "A label such as Te1 counts that element's sites, in the structure's order.", "The formation energy is relative to bcc Rb, hcp Tl, ω-Zr (lower in r²SCAN+rVV10 than its usual form) and trigonal Te.", "Our list of phases has no other structure of this formula, so none was compared."], "caution": "Some of these results are doubtful; see the notes after them.", "structure": {"cell": {"a": 8.525, "b": 4.239, "c": 11.697, "beta": 95.48}, "sites": [["Rb", "2e", 0.2481, 0.25, 0.4812], ["Tl", "2e", 0.9373, 0.25, 0.8587], ["Zr", "2e", 0.5944, 0.25, 0.1645], ["Te", "2e", 0.3068, 0.25, 0.988], ["Te", "2e", 0.5617, 0.25, 0.7148], ["Te", "2e", 0.885, 0.25, 0.297]], "relaxed_in": "r²SCAN+rVV10", "before_relaxation": {"source": "a calculated one from the Open Quantum Materials Database", "space_group": "P2_1/m", "cell": {"a": 8.605, "b": 4.272, "c": 11.778, "beta": 95.53}, "sites": [["Rb", "2e", 0.2485, 0.25, 0.4815], ["Tl", "2e", 0.9372, 0.25, 0.8587], ["Zr", "2e", 0.5947, 0.25, 0.1649], ["Te", "2e", 0.3086, 0.25, 0.9875], ["Te", "2e", 0.5618, 0.25, 0.7163], ["Te", "2e", 0.8844, 0.25, 0.2961]]}}, "values": {"formation_energy_eV_per_atom": -0.97, "energy_above_hull_meV_per_atom": 0, "cohesive_energy_eV_per_atom": 3.75, "band_gap_eV": 0.45, "gap_is_direct": false, "least_direct_gap_eV": 0.69, "density_g_per_cm3": 6.03, "volume_Å3_per_atom": 35.06, "magnetic_order": "none", "formation_energy_with_spin_orbit_eV_per_atom": -0.946, "band_gap_with_spin_orbit_eV": 0.38, "least_direct_gap_with_spin_orbit_eV": 0.6, "dimensions_of_bonding": 3, "is_polar": false, "nearest_neighbours_Å": {"Zr–Te": 2.79, "Tl–Te": 3.26, "Rb–Te": 3.6}, "neighbours": {"Rb": "6 Te (1 at 3.60, 4 at 3.62 and 1 at 3.64 Å) [RbTe₆ octahedron, angles 72 to 108°]", "Tl": "6 Te at 3.26 to 3.57 Å", "Zr": "6 Te (1 at 2.79, 4 at 2.94 and 1 at 3.05 Å) [ZrTe₆ octahedron, angles 81 to 99°]", "Te1": "3 Zr (2 at 2.94 and 1 at 3.05 Å) and 3 Tl (1 at 3.36 and 2 at 3.57 Å)", "Te2": "2 Zr at 2.94 Å (92° apart), 1 Tl at 3.47 Å and 3 Rb (2 at 3.62 and 1 at 3.64 Å)", "Te3": "1 Zr at 2.79 Å, 2 Tl at 3.26 Å and 3 Rb (1 at 3.60 and 2 at 3.62 Å)"}, "shortest_distances_of_other_pairs_Å": {"Tl–Tl": 3.99}, "lowest_mixture_of_other_formulas": [{"formula": "Rb2ZrTe3", "space_group": "P2_1/c", "share_of_atoms": 0.5, "formation_energy_eV_per_atom": -1.218, "structure_is_from": "the Materials Project"}, {"formula": "Tl2ZrTe3", "space_group": "P2_1/m", "share_of_atoms": 0.5, "formation_energy_eV_per_atom": -0.715, "structure_is_by_analogy": true}], "energy_above_that_mixture_meV_per_atom": -4}, "notes_on_the_results": {"notes": ["With a gap as narrow as this crystal's, r²SCAN+rVV10 can put the wrong valley lowest, as it does in Ge.", "Through its 6 Te, Tl shares edges with 4 Tl and 5 Zr, and corners with 3 Zr. Through its 6 Te, Zr shares edges with 5 Tl and 4 Zr, and corners with 3 Tl. That count leaves out Rb.", "The relaxed crystal is itself among the listed phases, one from OQMD.", "No moments survive from a start with parallel spins.", "The band gap is indirect, from a point near k = (0.5, 0.07, −0.01) to Γ. The least direct gap lies at the zone-boundary point k = (0.5, 0, 0). Here k is in the reciprocal axes of the conventional cell.", "Spin–orbit coupling changes the gap by at most a third, and on average narrows the direct gaps by under a third of the least one, so the bands are taken not to be inverted by it.", "In r²SCAN+rVV10, a gap as narrow as this crystal's is often half the real one, or less."], "on_the_method": {"known_error": "On compounds with a large volume per atom in our tests, it missed measured formation enthalpies by 0.06 eV per atom and volumes by 1.7% on average. Its competing phases and elements may have used any of our builds. Put on one zero, their energies agreed within 0.13 meV per atom in nine of ten, but about one magnetic run in fifty ended in another state."}}, "run_times": {"relaxation_and_ground_state": ["The learned potential PET-MAD, first guess at the structure, which DFT may not use (12 atoms): 13 s on 4 vCPUs (AMD EPYC).", "Our DFT code, r²SCAN+rVV10 single point, 2 runs (12 atoms): 14 s (30 k-points) and 32 s (24 k-points, spin-polarised) on 4 vCPUs (Intel Xeon).", "Our DFT code, r²SCAN+rVV10 single point (12 atoms, 128 k-points): 7 s on 16 vCPUs (AMD EPYC).", "Our DFT code, r²SCAN+rVV10 relaxation, 2 runs (12 atoms): 15 s (100 k-points, 2 steps) and 20 s (48 k-points, 8 steps) on 16 vCPUs (Intel Xeon).", "Our DFT code, r²SCAN+rVV10 single point with band energies, 3 runs (12 atoms, 60 k-points): from 9 s (bands at 38 k-points) to 19 s (bands at 121 k-points) on 16 vCPUs, summing to 39 s.", "Our DFT code, r²SCAN+rVV10+SOC single point with band energies, 2 runs (12 atoms, 30 k-points): 13 s (bands at 14 k-points) and 24 s (with a search for the band edges over many further k-points) on 16 vCPUs.", "Together these used 35 vCPU-minutes."]}}